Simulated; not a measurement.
{"formula": "Li2ThS3", "space_group": "C2/m", "property": "spin–orbit splittings at the band edges", "method": {"name": "r²SCAN with spin–orbit coupling", "program": "dft", "known_error": "In our tests on 11 semiconductors with no atom heavier than tellurium, r²SCAN's split-off energies were typically 5% under the measured ones (in Carrier and Wei, arXiv:cond-mat/0403409), while its gaps are usually too narrow, and its spin splittings have had only one test against measurement (Sakano et al., arXiv:1205.3005)."}, "notes": ["The bands, and so the gap, were made self-consistent with spin–orbit coupling, with no atom moved.", "The crystal has an inversion, which with time reversal keeps every level twofold, so no band's spins are split.", "Coordinates of k are in the reciprocal axes of the conventional cell.", "The remaining notes are on the crystal's structure and ground state.", "The gap in r²SCAN is typically 20 to 30% too narrow, by our tests."], "values": {"r²SCAN_gap_without_the_coupling_eV": 2.88, "r²SCAN_gap_with_the_coupling_eV": 2.84, "valence_top_at": "zone-boundary point k = (0, 0, 0.5)", "conduction_bottom_at": "zone-boundary point k = (0, 1, 0)", "valence_spin_splitting_meV": 0, "valence_spin_splitting_coefficient_α_eV_Å": 0, "conduction_spin_splitting_meV": 0, "conduction_spin_splitting_coefficient_α_eV_Å": 0}, "structure": {"cell": {"a": 6.934, "b": 11.975, "c": 6.598, "beta": 110.56}, "sites": [["Li", "2a", 0, 0, 0], ["Li", "2d", 0, 0.5, 0.5], ["Li", "4g", 0, 0.3381, 0], ["Th", "4h", 0, 0.167, 0.5], ["S", "4i", 0.2462, 0, 0.756], ["S", "8j", 0.2471, 0.1685, 0.2485]], "relaxed_in": "r²SCAN", "starting_structure": "a guess, made by putting other elements into another crystal's structure, and relaxing or resizing it with learned potentials"}, "ground_state": {"method": "r²SCAN", "program": "dft", "energy_above_hull_meV_per_atom": 38, "magnetic_order": "none"}, "notes_on_the_results": {"notes": ["Without the coupling, neither edge is a threefold level that lies clear of the other bands, so no split-off energy is given."]}, "run_times": {"this_property": ["r²SCAN+SOC single point with band energies (12 atoms, 36 k-points, with a search for the band edges over many further k-points): 14 s on 16 vCPUs (Intel Xeon)."]}}